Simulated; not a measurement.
{"formula": "SrNiCu2", "space_group": "R-3m", "property": "plasma frequency and Fermi velocity", "method": {"name": "r²SCAN", "program": "The DFT code and BoltzTraP2 26.3.1", "known_error": "In our tests on 28 metals, its plasma frequencies missed the measured ones by 13% in the median and were mostly too high, most of all in the magnets Fe and FeSn, at 1.7 and 2.6 times the measured."}, "notes": ["BoltzTraP2 interpolated the bands from 1887 irreducible k-points. The sums over the Fermi surface are at 300 K, without spin–orbit coupling. The plasma frequency is Drude's, unscreened. All electrons are taken to have one mean free path λ, which isn't calculated. Correlations that make electrons heavier are left out."], "caution": "The crystal's structure or ground state is in some doubt; see the notes after the results.", "values": {"plasma_frequency_eV": 4.77, "rms_fermi_velocity_1e5_m_per_s": 6.26, "resistivity_times_mean_free_path_1e-16_ohm_m2": 14.0, "lowest_plasma_frequency_eV": 3.03, "highest_plasma_frequency_eV": 5.44, "resistivity_times_mean_free_path_along_best_axis_1e-16_ohm_m2": 11.0, "resistivity_times_mean_free_path_along_worst_axis_1e-16_ohm_m2": 30.2}, "structure": {"cell": {"a": 4.117, "c": 15.572}, "sites": [["Sr", "3a", 0, 0, 0], ["Ni", "3b", 0, 0, 0.5], ["Cu", "6c", 0, 0, 0.1886]], "relaxed_in": "r²SCAN", "starting_structure": "a calculated one from the Alexandria database"}, "ground_state": {"method": "r²SCAN", "program": "dft", "energy_above_hull_meV_per_atom": 19, "magnetic_order": "none"}, "notes_on_the_results": {"notes": ["The plasma frequency is 5.44 eV in the ab plane and 3.03 along c, with a root mean square of 4.77. On their own k-mesh, these sums have 0.42 states per eV and atom at the Fermi level.", "The resistivity times λ is 11.0 × 10⁻¹⁶ Ω m² in the ab plane and 30.2 along c, with a harmonic mean of 14.0.", "The remaining notes are on the crystal's structure and ground state.", "Another structure of this formula, one from Alexandria in space group R3m, lies 6 meV per atom below the crystal."]}, "run_times": {"this_property": ["r²SCAN single point with band energies, 5 runs (4 atoms, 675 k-points): from 9 s (bands at 133 k-points) to 23 s (bands at 320 k-points) on 4 vCPUs, summing to 77 s.", "r²SCAN single point with band energies, 2 runs (4 atoms, 675 k-points): 11 s (bands at 786 k-points) and 12 s (bands at 1,887 k-points) on 16 vCPUs (AMD EPYC).", "BoltzTraP2, band interpolation and Boltzmann transport, 4 runs (4 atoms, 3 bands): from 6 s (133 irreducible k-points) to 28 s (1,887 irreducible k-points) on 4 vCPUs (AMD EPYC), summing to 49 s.", "Together these used 15 vCPU-minutes."]}}